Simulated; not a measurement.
{"formula": "V2RuIr", "space_group": "P2_1/m", "property": "plasma frequency and Fermi velocity", "method": {"name": "r²SCAN", "program": "The DFT code and BoltzTraP2 26.3.1", "known_error": "In our tests on 28 metals, its plasma frequencies missed the measured ones by 13% in the median and were mostly too high, most of all in the magnets Fe and FeSn, at 1.7 and 2.6 times the measured."}, "notes": ["BoltzTraP2 interpolated the bands from 534 irreducible k-points. The sums over the Fermi surface are at 300 K, without spin–orbit coupling. The plasma frequency is Drude's, unscreened. All electrons are taken to have one mean free path λ, which isn't calculated. Correlations that make electrons heavier are left out.", "These are the figures of the magnetic order that is given, and can change much with that order.", "The remaining notes are on the crystal's structure and ground state.", "r²SCAN can give a metal moments that are too large, or that the real one lacks, and can choose the wrong order."], "caution": "The crystal's structure or ground state is in some doubt; see the notes after the results.", "values": {"plasma_frequency_eV": 3.24, "rms_fermi_velocity_1e5_m_per_s": 3.03, "resistivity_times_mean_free_path_1e-16_ohm_m2": 15.5, "lowest_plasma_frequency_eV": 2.67, "highest_plasma_frequency_eV": 3.88, "resistivity_times_mean_free_path_along_best_axis_1e-16_ohm_m2": 11.6, "resistivity_times_mean_free_path_along_worst_axis_1e-16_ohm_m2": 19.7, "spin_polarisation_of_current_percent": -4}, "structure": {"cell": {"a": 5.171, "b": 4.105, "c": 5.18, "beta": 98.83}, "sites": [["V", "2e", 0.0929, 0.25, 0.4034], ["V", "2e", 0.6484, 0.25, 0.8288], ["Ru", "2e", 0.6005, 0.25, 0.3459], ["Ir", "2e", 0.1575, 0.25, 0.9088]], "relaxed_in": "r²SCAN", "starting_structure": "a calculated one from the Alexandria database"}, "ground_state": {"method": "r²SCAN", "program": "dft", "energy_above_hull_meV_per_atom": 19, "magnetic_order": "ferromagnetic", "kind_of_order_is_decided_in_this_method": false}, "notes_on_the_results": {"notes": ["The plasma frequency is 3.88 eV along b, 3.06 at 4° from [10−1] and 2.67 at 4° from [101], with a root mean square of 3.24.", "The resistivity times λ is 11.6 × 10⁻¹⁶ Ω m² along b, 17.8 at 7° from [10−1] and 19.7 at 7° from [101], with a harmonic mean of 15.5.", "The mean plasma frequency is 2.24 eV for the majority spin and 2.34 eV for the minority spin, which add in squares. In these sums the two spins have 0.20 and 0.40 states per eV and atom, with root-mean-square velocities of 3.63 and 2.69 × 10⁵ m/s. With one relaxation time, the current's spin polarisation is 4%, in favour of the minority spin.", "The remaining notes are on the crystal's structure and ground state.", "The magnetic order is undecided, since the lowest states are too close to rank with confidence."]}, "run_times": {"this_property": ["r²SCAN single point with band energies, 3 runs (8 atoms, 768 k-points, spin-polarised): from 19 s (bands at 534 k-points) to 33 s (bands at 320 k-points) on 16 vCPUs, summing to 81 s.", "BoltzTraP2, band interpolation and Boltzmann transport, 2 runs (8 atoms, 12 bands): 5 s (194 irreducible k-points) and 6 s (534 irreducible k-points) on 4 vCPUs (AMD EPYC).", "Together these used 22 vCPU-minutes."]}}